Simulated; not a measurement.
{"formula": "ZrNAt", "space_group": "Pmmn", "property": "refractive index and optical absorption", "method": {"name": "r²SCAN with spin–orbit coupling, by independent particles, with the shift that would give HSE06's gap without the coupling, and without excitons, local fields or phonons", "program": "dft", "known_error": "In our tests it missed 15 measured gaps of compounds of Tl, Pb or Bi by 0.4 eV on average, mostly too low, and eight refractive indices were 4% too high."}, "notes": ["Each transition is smeared by 0.1 eV, which limits how well an onset is placed.", "Local fields would lower the index and the absorption most for light polarised perpendicular to its layers. In our tests on four layered semiconductors, that index less the one within the layers was 0.2 to 0.6 too high, so a large birefringence may be half the real one, and a small one many times too small or of the wrong sign.", "The remaining notes are on the crystal's structure and ground state.", "Nearly all the compounds of At from which the hull is built are copies of like elements' compounds, so a missing competing phase is likelier than usual.", "Spin–orbit coupling, left out unless a result names it, is strong in At. In our r²SCAN tests it raised four astatides' formation energies by 0.2 eV per At atom, lowered KAtF₄'s by as much, and narrowed the astatides' gaps by up to 0.9 eV.", "The ground state's two gaps alone don't show whether spin–orbit coupling has inverted the bands.", "With spin–orbit coupling a gap in r²SCAN+rVV10 is usually too narrow, unless the bands are inverted, so it needn't be nearer the real one than the gap without."], "caution": "Some of these results are doubtful; see the notes after them.", "structure": {"origin_choice": 2, "cell": {"a": 3.798, "b": 4.109, "c": 9.714}, "sites": [["Zr", "2a", 0.25, 0.25, 0.0863], ["N", "2b", 0.25, 0.75, 0.0225], ["At", "2b", 0.25, 0.75, 0.6669]], "relaxed_in": "r²SCAN+rVV10", "starting_structure": "a guess, made by putting other elements into another crystal's structure, with its cell estimated from like compounds, by learned potentials and a fit to DFT's volumes"}, "values": {"refractive_index_at_long_wavelengths": 2.62, "electronic_permittivity": 6.87, "refractive_index_at_589_nm": 2.85, "refractive_index_at_589_nm_by_polarisation": {"along a": 3.21, "along b": 2.6, "along c": 2.72}, "birefringence_at_long_wavelengths": 0.36, "birefringence_at_589_nm": 0.614, "abbe_number": null, "onset_of_direct_absorption_at_1_per_μm_eV": 2.3, "onset_above_band_gap_eV": 1.3, "onset_of_direct_absorption_at_10_per_μm_eV": 2.9, "direct_absorption_at_589_nm_per_μm": 0.77, "efficiency_of_an_ideal_solar_cell_0.5_μm_thick_by_direct_absorption_percent": 14.8}, "ground_state": {"method": "r²SCAN+rVV10", "program": "dft", "energy_above_hull_meV_per_atom": 0, "magnetic_order": "none"}, "notes_on_the_results": {"notes": ["Every transition is moved up by 0.45 eV, which without the coupling would make the least direct gap 1.55 eV, as in HSE06. The coupling narrows r²SCAN's least direct gap by 0.55 eV, to 0.55 eV, which the shift makes 1.00 eV. It narrows r²SCAN's band gap by 0.55 eV, and the same change turns the 1.55 eV in HSE06 into 1.00 eV.", "Direct absorption that is under 1 per μm, but can still matter in a thick piece, begins at the least direct gap of 1.00 eV. The absorption at 589 nm is rough: near that height above the edge, a sum on this k-mesh without the coupling is up to 20% off the converged absorption. The absorption that is given below without the coupling is the converged one.", "Some polarisation reaches 1 per μm at 1.06 eV, and at 2.68 eV all of them do, a spread of 1.62 eV. By axis, it is first reached at 2.26 eV along a, 1.06 eV along b and 2.68 eV along c. In between, the strongest absorption falls back to 1.0 per μm, at 1.98 eV.", "Up to 8 eV, the mean ε₂, smoothed by 0.1 eV, has a peak of 9.3 at 4.6 eV.", "Light of 589 nm lies above the direct gap, so the index there is the real part of a complex one, which we haven't tested and which can change fast with the wavelength. The mean index rises by 0.2744 from 656 to 486 nm, for an Abbe number of 6.8, which doesn't count, since the crystal absorbs at or near those wavelengths.", "Sunlight (AM1.5G) offers 48.1 mA/cm² above the band gap of 1.00 eV, of which a film 500 nm thick on a mirror, with no reflection at its front, absorbs 23.2. With only the radiative loss of a perfect absorber with that gap, a film's efficiency would be 14.8%.", "Without the coupling, by the same functional and shift, absorption would reach 1 per μm at 2.25 eV, which is 0.70 eV above its band gap of 1.55 eV; the spread between polarisations would be 1.41 eV; at 589 nm the absorption would be 1.0 per μm and the index 2.76; a film's efficiency would be 18.0%.", "The remaining notes are on the crystal's structure and ground state.", "At its size, the gap in r²SCAN+rVV10 is typically 20 to 40% too narrow, by our tests, and can be under half the real one."]}, "run_times": {"this_property": ["r²SCAN single point, 2 runs (6 atoms): 11 s (60 k-points) and 19 s (252 k-points) on 4 vCPUs (Intel Xeon).", "r²SCAN single point with band energies, 2 runs (6 atoms, 60 k-points): 16 s (bands at 11 k-points) and 23 s (bands at 102 k-points) on 4 vCPUs (Intel Xeon).", "HSE06 single point with band energies (6 atoms, 147 k-points, bands at 6 k-points): 37 s on 16 vCPUs (Intel Xeon).", "r²SCAN+SOC single point with band energies (6 atoms, 60 k-points, with a search for the band edges over many further k-points): 59 s on 16 vCPUs (Intel Xeon).", "r²SCAN+SOC ground state and band symmetries (6 atoms, 144 k-points): 41 s on 16 vCPUs (Intel Xeon).", "r²SCAN+SOC single point with independent-particle optics (6 atoms, 324 k-points, 8,748-point k-mesh for the optics, 78 empty bands): 19 min on 32 vCPUs (Intel Xeon).", "r²SCAN single point with independent-particle optics (6 atoms, 324 k-points, 8,748-point k-mesh for the optics, 39 empty bands): 4.8 min on 16 vCPUs (Intel Xeon).", "r²SCAN single point with independent-particle optics (6 atoms, 100 k-points, 39 empty bands, k·p interpolation between the k-points): 4.7 min on 4 vCPUs (Intel Xeon).", "Together these used 13 vCPU-hours."]}}